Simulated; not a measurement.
{"film": "amorphous InGaZnO₄ of low density (5.53 g/cm³)", "defect": "none", "method": "Plane-wave PAW DFT in VASP 6.6.1, with the potentials In_d, Ga_d_GW, Zn, O and H, at 450 eV, in a periodic amorphous cell of about 72 metal atoms, made self-consistent at the one k-point (¼, ¼, ¼). Each run begins with a rough one in PBEsol, which in a charged cell gives a BRMIX warning, as it starts from neutral atoms. Every run is a single point at a structure that r²SCAN relaxed in our DFT code, in a cell that a learned potential had quenched. r²SCAN and LAK are meta-GGAs, and HSE06 is a screened hybrid. A quadrupole coupling, as NMR sees it, is C_Q = eQV_zz/h, where V_zz is the largest principal value in size of the electric field gradient at the nucleus, with the atoms at rest and no spin. η is that tensor's asymmetry, from 0 to 1, and near 1 the sign of C_Q means little. Q is 2.85783 for ²H, −25.58 for ¹⁷O, 772 for ¹¹⁵In, 107 for ⁷¹Ga and 122 for ⁶⁷Zn, in mb (Pyykkö, Mol. Phys. 116, 1328, 2018), the last good to 8%. The cores are frozen, so their polarisation is left out. Semicore r²SCAN frees the s and p shells under the metals' d shells, with their _sv_GW potentials at 520 eV. In, Ga and Zn count as bonded to O within 2.65, 2.35 and 2.5 Å, and to H within 2.45, 2.2 and 2.25, and H to O within 1.3.", "film's_making": "The film is modelled by 8 cubic, periodic and stoichiometric cells of 168 atoms, with no surface and no hydrogen of their own. A learned potential cooled each from a melt, at 10 K/ps from 1,900 to 700 K, in a swollen box that it then released, which left it less dense, with wider voids. r²SCAN relaxed the cells to zero pressure, though a cube keeps a shear stress of about 1 GPa, and aged them: it put a vacancy (neutral, and +2) or a proton at each O, or a hydride beside each metal atom, relaxed, undid that and relaxed again, and kept any form that was over 0.04 eV lower with no O–O or metal–metal bond. A wider search can still find lower ones. A sputtered or ALD film isn't made so, and its structure may differ.", "known_errors": "Against PySCF's r²SCAN with all electrons in 11 small molecules, the gradients at In, Ga and Zn were on average 10 to 12% too small with the usual potentials, and 2 to 4% with semicore ones, which free the next s and p shells. With either they were about 4% too small at O, and 3% too large at H. In four cells of amorphous InGaZnO₄, semicore potentials raised In's by 10%, Ga's by 9% and Zn's by 4%. No value here is corrected for that. In five defects' cells with the usual potentials, a cutoff of 600 eV or four k-points moved an element's in r²SCAN by under 1% on average. No larger cell was tried, and no second code has repeated a film.", "lab_check": "Against seven measured couplings of Zn, Ga and O in crystalline oxides and hydroxides, r²SCAN's median miss was 20%, which misses our bar of 15%, LAK's 20% and HSE06's 18%. r²SCAN's were 20 to 26% too small at three Ga, 43% at the one Zn, and up to 17% too large at three O. With semicore potentials, which we tried afterwards, its median miss was 18%. We found none at In or H, or in a film.", "summary_of": "Quadrupole couplings", "density_g/cm³": 5.53, "cells": 8, "the mean size of ¹¹⁵In's C_Q over a cell's atoms, in MHz": {"values": 8, "mean": {"r²SCAN": 206, "LAK": 203, "HSE06": 217, "semicore r²SCAN": 224}, "standard_deviation": {"r²SCAN": 12, "LAK": 12, "HSE06": 13, "semicore r²SCAN": 14}, "least": {"r²SCAN": 188, "LAK": 186, "HSE06": 198, "semicore r²SCAN": 205}, "most": {"r²SCAN": 226, "LAK": 224, "HSE06": 239, "semicore r²SCAN": 248}}, "the mean size of ¹⁷O's C_Q over a cell's atoms, in MHz": {"values": 8, "mean": {"r²SCAN": 3.87, "LAK": 3.6, "HSE06": 4.04, "semicore r²SCAN": 3.87}, "standard_deviation": {"r²SCAN": 0.13, "LAK": 0.11, "HSE06": 0.13, "semicore r²SCAN": 0.13}, "least": {"r²SCAN": 3.72, "LAK": 3.46, "HSE06": 3.88, "semicore r²SCAN": 3.72}, "most": {"r²SCAN": 4.01, "LAK": 3.72, "HSE06": 4.18, "semicore r²SCAN": 4.01}}, "the mean size of ⁶⁷Zn's C_Q over a cell's atoms, in MHz": {"values": 8, "mean": {"r²SCAN": 23.7, "LAK": 24.0, "HSE06": 24.4, "semicore r²SCAN": 24.5}, "standard_deviation": {"r²SCAN": 1.8, "LAK": 1.8, "HSE06": 1.9, "semicore r²SCAN": 1.8}, "least": {"r²SCAN": 21.3, "LAK": 21.7, "HSE06": 21.9, "semicore r²SCAN": 22.1}, "most": {"r²SCAN": 26.8, "LAK": 27.2, "HSE06": 27.7, "semicore r²SCAN": 27.6}}, "the mean size of ⁷¹Ga's C_Q over a cell's atoms, in MHz": {"values": 8, "mean": {"r²SCAN": 16.3, "LAK": 16.3, "HSE06": 16.9, "semicore r²SCAN": 17.7}, "standard_deviation": {"r²SCAN": 1.0, "LAK": 1.0, "HSE06": 1.0, "semicore r²SCAN": 1.1}, "least": {"r²SCAN": 14.5, "LAK": 14.5, "HSE06": 15.1, "semicore r²SCAN": 15.8}, "most": {"r²SCAN": 17.5, "LAK": 17.6, "HSE06": 18.2, "semicore r²SCAN": 19.1}}}